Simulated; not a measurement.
{"formula": "Ba0.892Ca0.108O", "space_group": "Fm-3m", "property": "random alloy", "of": {"alloy": "Ba1-xCaxO", "x": 0.108}, "method": {"name": "r²SCAN on a special quasirandom cell of 130 atoms, at 0 K and without the entropy of mixing; the gap is HSE06's without spin–orbit coupling, self-consistent on one k-point, plus what a dense mesh adds in the end members, and with degenerate band edges averaged", "program": "The DFT code, and icet 4.0 for the arrangement", "known_error": "In our tests on 150 semiconductors to which it gave 1 to 4 eV, HSE06 missed the measured gap by 0.3 eV on average, and was up to about 1 eV too narrow in ionic ones; in 15 alloys, mostly of tetrahedral semiconductors, its bowing was 0.2 eV off on average."}, "notes": ["The gap with spin–orbit coupling is HSE06's, less the 0.03 eV that the coupling takes from the end members' gaps in r²SCAN, in proportion.", "The distances are means over each shared site's 6 nearest atoms.", "The formation energy is relative to bcc Ba, fcc Ca and O₂ molecules.", "Our list of phases has no other structure of this formula, so none was compared."], "structure": {"cell": {"a": 5.475}, "sites": [[{"Ba": 0.892, "Ca": 0.108}, "4a", 0, 0, 0], ["O", "4b", 0.5, 0.5, 0.5]], "relaxed_in": "r²SCAN", "starting_structure": "one between the relaxed BaO and CaO, both begun in the structure of BaO, which is a measured one from the Crystallography Open Database"}, "values": {"band_gap_eV": 3.45, "band_gap_with_spin_orbit_eV": 3.42, "gap_type": "direct", "valence_top_at": "X", "conduction_bottom_at": "X", "bowing_at_this_x_eV": 1.32, "end_members_gaps_in_this_structure_eV": {"BaO": 3.32, "CaO": 5.31}, "mixing_energy_meV_per_atom": 35.0, "interaction_parameter_eV_per_shared_site": 0.728, "formation_energy_eV_per_atom": -2.774, "density_g_per_cm3": 5.78, "volume_Å3_per_atom": 20.51, "volume_above_vegards_law_percent": 0.6, "mean_nearest_neighbour_distances_Å": {"Ba–O": 2.76, "Ca–O": 2.57}}, "ground_state": {"method": "r²SCAN", "program": "dft", "energy_above_hull_meV_per_atom": 35}, "notes_on_the_results": {"notes": ["The bowing is of the gap at X, which is 3.32 eV in BaO and 5.73 in CaO.", "The structure is the supercell's average, in BaO's symmetry, and the atoms lie up to 0.37 Å from its sites. A learned potential took the relaxation's first steps, and DFT finished it."]}, "run_times": {"this_property": ["The learned potential PET-MAD, first guess at the structure, which DFT may not use, 2 runs (2 atoms): 9 to 11 s each on 4 vCPUs (AMD EPYC).", "r²SCAN single point, 6 runs (2 atoms): from 4 s (6×6×6 k-mesh, spin-polarised) to 7 s (520 k-points) on 4 vCPUs, summing to 30 s.", "r²SCAN relaxation, 2 runs (2 atoms, 4 steps): 5 s (6×6×6 k-mesh) and 5 s (7×7×7 k-mesh) on 4 vCPUs.", "r²SCAN relaxation (130 atoms, 2×2×2 k-mesh, 6 steps): 3.8 min on 16 vCPUs (AMD EPYC).", "r²SCAN single point with band energies, 7 runs (2 atoms): from 4 s (6×6×6 k-mesh, bands at 17 k-points) to 5 s (7×7×7 k-mesh, bands at 73 k-points) on 4 vCPUs, summing to 30 s.", "r²SCAN single point with band energies (130 atoms, 1 k-point, bands at 3 k-points): 39 s on 16 vCPUs (AMD EPYC).", "The learned potential PET-MAD, relaxations of the shaken end members, with the choice of their supercell (130 atoms): 63 s on 4 vCPUs (AMD EPYC).", "HSE06 single point with band energies, 4 runs (2 atoms, bands at 2 k-points): from 6 s (6×6×6 k-mesh) to 8 s (65 k-points) on 16 vCPUs (AMD EPYC), summing to 26 s.", "icet and the learned potential PET-MAD, search for a special quasirandom structure, and its relaxation to start DFT from (130 atoms): 1.9 min on 4 vCPUs (AMD EPYC).", "r²SCAN+SOC single point with band energies, 2 runs (2 atoms, 65 k-points, bands at 2 k-points): 6 s each on 4 vCPUs (AMD EPYC).", "HSE06 single point with unfolded bands (130 atoms, 1 k-point, bands at 1 k-point): 19 min on 32 vCPUs (AMD EPYC).", "Together these used 12 vCPU-hours.", "Its runs, timed or not, include those on its pure end members."]}}